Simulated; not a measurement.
{"formula": "ScPSe3", "space_group": "R-3", "property": "one free layer's structure and bands, and the energy to peel it off the crystal", "method": {"name": "r²SCAN+rVV10", "program": "dft", "known_error": "In our tests its exfoliation energies lay within the wide scatter of measurements for three crystals and 35% under the one measurement for a fourth, and of gapless layers only graphene has been compared, whose work function it put 0.3 eV too low."}, "notes": ["The layer's values leave out spin–orbit coupling.", "The shortest contact between the crystal's layers is Se–Se.", "The layer was relaxed with about 14 Å of vacuum between its images, keeping its symmetry, and wasn't tested for distortions or unstable vibrations. Its cell is converged to about 0.3% by its stress, with any steps made between relaxations in fixed cells.", "The space group and the ground state are the bulk crystal's, as are the sizes of the errors in the later notes, though their warnings about the method hold for the layer too."], "values": {"exfoliation_energy_meV_per_Å2": 17.8, "exfoliation_energy_meV_per_atom": 65, "layer_band_gap_eV": 0.0, "layer_states_at_fermi_level_per_eV_per_atom": 0.44, "layer_work_function_eV": 4.29, "layer_magnetic_order": "none", "layer_thickness_between_outermost_nuclei_Å": 3.35, "layer_strain_when_freed_percent": -0.2, "layer_spacing_in_the_crystal_Å": 6.49, "shortest_contact_between_layers_Å": 3.81}, "structure": {"free_layer": {"layer_group_in_its_standard_setting": "p-31m", "cell": {"a": 6.491, "b": 6.491, "gamma": 120.0}, "columns": ["element", "x", "y", "height_Å"], "atoms": [["Sc", 0.3333, 0.6667, 0.0], ["Sc", 0.6667, 0.3333, 0.0], ["P", 0.0, 0.0, -1.128], ["P", 0.0, 0.0, 1.128], ["Se", 0.0, 0.6573, -1.673], ["Se", 0.3426, 0.3427, -1.673], ["Se", 0.6574, 0.0, -1.673], ["Se", 0.0, 0.3427, 1.673], ["Se", 0.3426, 0.0, 1.673], ["Se", 0.6574, 0.6573, 1.673]], "relaxed_in": "r²SCAN+rVV10"}, "bulk_crystal": {"cell": {"a": 6.507, "c": 19.46}, "sites": [["Sc", "6c", 0, 0, 0.1669], ["P", "6c", 0, 0, 0.442], ["Se", "18f", 0.001, 0.3429, 0.5855]], "relaxed_in": "r²SCAN+rVV10", "starting_structure": "a calculated one from the Open Quantum Materials Database"}}, "ground_state": {"method": "r²SCAN+rVV10", "program": "dft", "energy_above_hull_meV_per_atom": 105, "magnetic_order": "none"}, "run_times": {"this_property": ["r²SCAN+rVV10 single point, 9 runs (10 atoms): from 7 s (81 k-points, cell with vacuum) to 45 s (810 k-points) on 16 vCPUs (AMD EPYC), summing to 4.0 min.", "r²SCAN+rVV10 single point (10 atoms, 81 k-points, cell with vacuum): 16 s on 4 vCPUs (AMD EPYC).", "r²SCAN+rVV10 relaxation in a fixed cell, 3 runs (10 atoms, 81 k-points, cell with vacuum, 4 steps): 9 to 11 s each on 16 vCPUs (AMD EPYC), summing to 29 s.", "r²SCAN+rVV10 single point with band energies (10 atoms, 81 k-points, bands at 54 k-points, cell with vacuum): 10 s on 16 vCPUs (AMD EPYC).", "Together these used 76 vCPU-minutes."]}}